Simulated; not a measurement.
{"formula": "KSbO2", "space_group": "C2/c", "property": "infrared spectrum", "method": {"name": "r²SCAN, from the harmonic vibrations at Γ and the Born charges", "program": "dft", "known_error": "In our tests of r²SCAN on 200 measured infrared and Raman lines of 41 crystals, half of the frequencies were within 1.6% and nine in ten within 7%, soft ones worst, but no intensity was compared with a measurement."}, "notes": ["By symmetry, the optical modes are 5Ag + 7Bg, seen in Raman spectra alone; and 4Au + 5Bu, seen in infrared spectra alone.", "Only a few kinds of bond are examined in naming a mode's motion, so it may also stretch others.", "The lines are at their harmonic, transverse frequencies. Stability away from Γ wasn't calculated. Intensities are areas, averaged over directions and for a mole of the formula as it's written. A relative one has the largest as 100, and is null where symmetry forbids the line. Brackets give the direction of the field that is absorbed. Only the main shares of the kinetic energy are given.", "The values leave out spin–orbit coupling.", "The remaining notes are on the crystal's structure and ground state.", "The gap in r²SCAN is typically 20 to 30% too narrow, by our tests."], "caution": "The crystal's structure or ground state is in some doubt; see the notes after the results.", "values": {"infrared_active_lines": 9, "strongest_line_cm-1": 274, "its_intensity_km_per_mol": 1161, "total_intensity_km_per_mol": 2146, "highest_polar_longitudinal_frequency_cm-1": 657, "lines": [{"frequency_cm-1": 67, "symmetry": "Bg", "relative_intensity": null, "raman_active": true, "kinetic_energy": "Sb 74%, O 25%"}, {"frequency_cm-1": 111, "symmetry": "Bu (⊥ b)", "relative_intensity": 1, "raman_active": false, "kinetic_energy": "K 70%, Sb 23%"}, {"frequency_cm-1": 112, "symmetry": "Au (∥ b)", "relative_intensity": 4, "raman_active": false, "kinetic_energy": "K 80%, Sb 15%"}, {"frequency_cm-1": 120, "symmetry": "Bg", "relative_intensity": null, "raman_active": true, "kinetic_energy": "K 98%"}, {"frequency_cm-1": 122, "symmetry": "Ag", "relative_intensity": null, "raman_active": true, "kinetic_energy": "K 99%"}, {"frequency_cm-1": 131, "symmetry": "Bu (⊥ b)", "relative_intensity": 7, "raman_active": false, "kinetic_energy": "O 67%, K 28%"}, {"frequency_cm-1": 157, "symmetry": "Bg", "relative_intensity": null, "raman_active": true, "kinetic_energy": "O 44%, K 42%"}, {"frequency_cm-1": 175, "symmetry": "Bu (⊥ b)", "relative_intensity": 2, "raman_active": false, "kinetic_energy": "K 60%, O 24%, Sb 16%"}, {"frequency_cm-1": 176, "symmetry": "Bg", "relative_intensity": null, "raman_active": true, "kinetic_energy": "K 59%, O 27%"}, {"frequency_cm-1": 183, "symmetry": "Ag", "relative_intensity": null, "raman_active": true, "kinetic_energy": "O 55%, Sb 44%"}, {"frequency_cm-1": 211, "symmetry": "Bg", "relative_intensity": null, "raman_active": true, "kinetic_energy": "Sb 86%"}, {"frequency_cm-1": 231, "symmetry": "Ag", "relative_intensity": null, "raman_active": true, "kinetic_energy": "Sb 50%, O 50%"}, {"frequency_cm-1": 274, "symmetry": "Bu (⊥ b)", "relative_intensity": 100, "raman_active": false, "kinetic_energy": "O 85%", "motion": "stretches Sb–O"}, {"frequency_cm-1": 321, "symmetry": "Au (∥ b)", "relative_intensity": 6, "raman_active": false, "kinetic_energy": "O 90%"}, {"frequency_cm-1": 407, "symmetry": "Au (∥ b)", "relative_intensity": 2, "raman_active": false, "kinetic_energy": "O 98%", "motion": "stretches Sb–O"}, {"frequency_cm-1": 419, "symmetry": "Ag", "relative_intensity": null, "raman_active": true, "kinetic_energy": "O 100%", "motion": "stretches Sb–O"}, {"frequency_cm-1": 424, "symmetry": "Bg", "relative_intensity": null, "raman_active": true, "kinetic_energy": "O 95%", "motion": "stretches Sb–O"}, {"frequency_cm-1": 537, "symmetry": "Bu (⊥ b)", "relative_intensity": 42, "raman_active": false, "kinetic_energy": "O 84%, Sb 16%", "motion": "stretches Sb–O"}, {"frequency_cm-1": 575, "symmetry": "Bg", "relative_intensity": null, "raman_active": true, "kinetic_energy": "O 92%", "motion": "stretches Sb–O"}, {"frequency_cm-1": 609, "symmetry": "Ag", "relative_intensity": null, "raman_active": true, "kinetic_energy": "O 95%", "motion": "stretches Sb–O"}, {"frequency_cm-1": 613, "symmetry": "Au (∥ b)", "relative_intensity": 21, "raman_active": false, "kinetic_energy": "O 90%", "motion": "stretches Sb–O"}]}, "structure": {"cell": {"a": 7.879, "b": 8.325, "c": 5.598, "beta": 124.81}, "sites": [["K", "4e", 0, 0.1345, 0.25], ["Sb", "4e", 0, 0.5978, 0.25], ["O", "8f", 0.1811, 0.4488, 0.219]], "relaxed_in": "r²SCAN", "starting_structure": "a calculated one from the Materials Project"}, "ground_state": {"method": "r²SCAN", "program": "dft", "energy_above_hull_meV_per_atom": 0, "magnetic_order": "none"}, "notes_on_the_results": {"notes": ["The Born charges, as means over directions and each element's atoms, are 1.24 for K, 2.72 for Sb and −1.98 for O. A line's dipole needn't follow from the mean Born charges, since their principal values run from 1.70 to 4.58 for Sb and from −3.25 to −0.95 for O.", "The remaining notes are on the crystal's structure and ground state.", "Learned potentials relaxed some other structures of this formula and put them higher, and DFT didn't calculate them, so one may still be lower."]}, "run_times": {"this_property": ["r²SCAN DFPT Γ-point phonons, permittivity and Born charges with their ground state (8 atoms, 100 k-points, further k-points of its own for the field's response): 21 s on 16 vCPUs (AMD EPYC)."]}}